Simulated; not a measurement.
{"formula": "Ba3GeS5", "space_group": "Pnma", "property": "the gap and the moments in a hybrid functional", "method": {"name": "a hybrid functional, starting from the crystal as relaxed in r²SCAN+rVV10", "program": "dft", "settings": {"hybrid": "B3LYP"}, "run_in": "B3LYP", "as_run": ["The DFT code calculated the crystal as relaxed in r²SCAN+rVV10, with no atom moved, in B3LYP, which has 20% exact exchange at every range, with parameters fitted to molecules."], "in_general": "Bands and any moments are made self-consistent in the hybrid from the ground state's magnetic order, with atoms held and without spin–orbit coupling. The less a crystal screens, the more exact exchange it needs. In our tests against 125 nonmagnetic solids' measured gaps, HSE06 was mostly nearer where PBE0 gave under 5 eV, which averaged 0.5 too wide. PBE0 was nearer above. Beyond 6.5 eV both fell short. The DFT code gives the levels and the moments, and our own scripts find the band edges among them."}, "notes": ["The DFT code calculated the crystal as relaxed in r²SCAN+rVV10, with no atom moved, in B3LYP, which has 20% exact exchange at every range, with parameters fitted to molecules."], "values": {"band_gap_by_B3LYP_in_eV": 3.49}, "structure": {"cell": {"a": 12.001, "b": 9.564, "c": 8.599}, "sites": [["Ba", "4c", 0.0203, 0.25, 0.1128], ["Ba", "8d", 0.182, 0.0179, 0.5761], ["Ge", "4c", 0.4008, 0.25, 0.8054], ["S", "4c", 0.2188, 0.25, 0.8493], ["S", "4c", 0.2657, 0.25, 0.3182], ["S", "4c", 0.4988, 0.25, 0.0201], ["S", "8d", 0.0557, 0.5593, 0.1801]], "relaxed_in": "r²SCAN+rVV10", "starting_structure": "a measured one from the Crystallography Open Database"}, "notes_on_the_results": {"notes": ["Band gap (B3LYP): 3.49 eV, indirect, from Γ to a point near k = (0, 0, 0.42). The least direct gap is 3.58 eV, at a point near k = (0, 0, 0.32). r²SCAN+rVV10's own gap is 2.51 eV, and its least direct gap is 2.60 eV. Here k is in the reciprocal axes of the conventional cell."]}, "run_times": {"this_calculation": ["B3LYP single point with band energies (36 atoms, 8 k-points, bands at 6 k-points): 45 s on 32 vCPUs (AMD EPYC)."]}}